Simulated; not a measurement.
{"material": "amorphous Zr₆₂Hf₃₈ oxynitride with 38% N", "nominal_atomic_percent": {"Hf": 14.18, "N": 23.82, "O": 38.87, "Zr": 23.13}, "how_its_cells_were_made": "The learned potential PET-MAD-S 1.6 cooled 6 melts of about 101 atoms (starting temperature 4300 to 4500 K) at 98 to 850 K/ps, with its pressure corrected to DFT's, to 45% of their starting temperature, and then to 300 K in a few ps. VASP, in r²SCAN+rVV10 without spin, then relaxed each glass's atoms and volume at 0 K. Springs kept the hot anions from pairing. So fast a quench leaves more disorder than a real glass has, and the composition may really crystallise or unmix.", "cell": "Number 6 of 6. One cell's values scatter about the glass's.", "atoms_in_the_cell": {"Hf": 15, "N": 24, "O": 40, "Zr": 23}, "structure": {"method": "A learned potential's quench, last relaxed in r²SCAN+rVV10 by our DFT code.", "cubic_cell_side_angstrom": 11.065, "positions_angstrom": {"Hf": [[10.67, 6.59, 8.88], [5.91, 10.4, 2.96], [6.12, 4.13, 0.33], [10.6, 5.59, 3.86], [6.4, 9.76, 6.81], [9.08, 3.44, 1.44], [7.35, 4.22, 4.15], [2.42, 7.28, 3.56], [3.15, 8.4, 9.21], [1.14, 11.0, 9.85], [10.07, 0.67, 6.77], [5.01, 1.53, 5.07], [3.63, 2.13, 10.65], [5.98, 10.21, 10.19], [3.72, 0.32, 7.87]], "N": [[7.91, 10.08, 2.89], [4.63, 6.81, 9.66], [1.87, 7.1, 8.04], [10.75, 3.02, 10.27], [8.88, 5.18, 5.22], [2.12, 5.28, 2.2], [5.53, 0.53, 6.72], [0.77, 4.42, 4.85], [0.49, 7.43, 3.16], [2.81, 4.1, 7.09], [10.28, 11.01, 3.05], [1.8, 9.17, 10.73], [8.67, 5.83, 8.03], [9.99, 5.4, 1.61], [4.52, 3.02, 1.28], [5.79, 5.64, 4.2], [2.33, 0.76, 0.56], [2.34, 1.49, 8.98], [9.95, 8.58, 1.42], [10.25, 8.23, 7.64], [2.14, 9.96, 8.11], [0.07, 4.84, 7.83], [5.44, 5.35, 7.54], [10.35, 0.06, 8.77]], "O": [[5.22, 8.42, 2.59], [6.47, 1.18, 3.72], [7.11, 8.89, 0.39], [1.72, 10.14, 2.63], [6.16, 3.27, 5.45], [8.71, 1.4, 1.39], [2.31, 8.76, 5.08], [8.93, 2.33, 7.99], [4.08, 0.03, 3.79], [9.36, 7.75, 10.03], [8.93, 1.5, 5.44], [4.99, 5.62, 1.34], [7.2, 4.12, 2.08], [4.96, 3.63, 9.77], [7.87, 3.22, 10.76], [4.83, 0.76, 9.67], [0.62, 6.31, 10.68], [6.99, 8.92, 8.79], [0.13, 2.92, 1.82], [3.15, 6.11, 5.08], [1.43, 1.49, 3.87], [11.06, 6.91, 5.59], [2.84, 7.96, 1.75], [4.44, 9.01, 10.85], [4.72, 9.54, 8.25], [7.03, 6.09, 10.67], [7.93, 11.01, 10.21], [3.0, 1.01, 6.0], [0.28, 10.44, 5.73], [5.25, 10.89, 1.12], [8.67, 7.85, 4.37], [8.39, 10.26, 6.97], [6.02, 9.34, 4.88], [9.0, 3.12, 3.43], [3.74, 3.23, 4.47], [10.65, 0.17, 0.25], [7.3, 6.97, 2.15], [7.0, 7.59, 6.57], [0.39, 2.2, 6.84], [2.35, 3.98, 10.23]], "Zr": [[0.63, 0.96, 1.92], [10.07, 9.03, 3.43], [0.91, 4.49, 0.75], [2.19, 10.75, 4.52], [8.6, 1.06, 3.56], [5.56, 7.41, 0.67], [1.04, 8.77, 6.84], [1.53, 5.64, 6.47], [9.36, 4.12, 7.09], [4.64, 4.79, 5.78], [8.98, 7.1, 6.27], [9.04, 9.49, 8.8], [3.86, 5.08, 8.87], [8.72, 6.91, 0.78], [6.62, 6.65, 8.51], [1.06, 3.13, 8.74], [8.78, 10.34, 1.04], [1.8, 2.77, 5.39], [6.59, 7.54, 3.96], [9.22, 1.74, 9.89], [0.85, 7.81, 0.98], [3.95, 4.39, 2.59], [3.22, 10.06, 1.19]]}}, "density": {"method": "The volume that VASP's r²SCAN+rVV10 gave after the learned potential's quench.", "known_error": "It was 4% from the measured density (root mean square) in 45 oxide glasses and dense films.", "g_per_cm3": 7.05}, "thermal_conductivity": {"method": "Calculated by the harmonic theory of Allen and Feldman, in r²SCAN+rVV10 without spin, by our plane-wave PAW DFT code. That relaxed the cell's atoms again at its volume, to 0.003 eV/Å, and found its force constants by perturbation theory, at 500 eV and Γ. They were interpolated to 4×4×4 wavevectors, with the long-ranged forces of the Born charges. A mode's diffusivity sums its couplings to the others by the heat flux, and we gave that sum's delta function a Gaussian's standard deviation of 1.1 meV, which is four spacings of the lower half of the modes. The modes have Bose–Einstein statistics, and the structure is frozen at every temperature. Anharmonicity, the long free paths of sound waves, any electrons' heat and a film's interfaces are left out.", "known_error": "It usually reads low, and it failed its check on films. For about 55 bulk oxide glasses at room temperature, it gave a median 0.8 of the measured value, and 0.65 to 1.1 for eight in ten. About a quarter of those were measured as diffusivities, which we multiplied by our own heat capacities. For 19 oxide and nitride films the median was 0.8 too, but that range was 0.5 to 1.6, and it predicted the changes between one laboratory's films no better than assuming none. In–Zn and In–Ga–Zn oxides read 0.45 to 0.75, and no oxide of Hf or Zr could be checked. Other temperatures are nearly unchecked, and the cold values can be much lower still, as Si₃N₄'s was at 100 K.", "at_300_k_w_per_m_k": 0.865, "along_x_y_and_z_at_300_k_w_per_m_k": [0.852, 0.86, 0.884], "by_temperature_w_per_m_k": {"100 K": 0.425, "150 K": 0.59, "200 K": 0.714, "250 K": 0.802, "300 K": 0.865, "400 K": 0.944, "500 K": 0.988, "600 K": 1.01}}, "dielectric_response": {"method": "Perturbation theory in r²SCAN+rVV10 by our DFT code, on a shifted 2×2×2 mesh, with the ions' part from the harmonic modes at Γ. One soft mode can dominate that part in a cell.", "known_error": "These weren't themselves checked against measurements. In 356 oxide cells both constants were a median 2% above those of a method in VASP, whose static constant erred by about 25% against measured oxides. That one was 1.6 to 1.8 times too high for five of nine films with much La or Zr, and only 0.4 to 0.6 of the four highest measured constants, those of Nb₂O₅, SrTa₂O₆, LaLuO₃ and a bismuth borate.", "electronic_dielectric_constant": 5.76, "static_dielectric_constant": 26.0, "mean_born_charges_e": {"Hf": 4.95, "N": -3.31, "O": -2.74, "Zr": 5.0}}, "notes_on_the_results": {"remarks": ["3 of the 6 melts showed Bragg peaks at first, and ended amorphous only when cooled again, faster."]}, "run_times": ["r²SCAN+rVV10 relaxation, perturbation theory with a field and Allen–Feldman sums in our DFT code (102 atoms): 795 s on 16 vCPUs (AMD EPYC)."]}